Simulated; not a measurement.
{"formula": "Hf5GaSb3", "space_group": "P6_3/mcm", "property": "vacancy", "of": {"defect": "Sb vacancy", "ends_as": "Ga on Sb's site beside a vacancy of Ga", "charge": 0}, "method": {"name": "r²SCAN supercell, relaxed in a fixed cell", "program": "dft", "known_error": "In 25 pure metals the vacancy's energy was 0.3 eV from the measured one on average and up to 1.1 eV off; no alloy or metallic compound was checked, and of magnetic compounds only two oxides, whose O vacancies were 0.3 and 0.9 eV too high."}, "notes": ["It is in a supercell of 54 atoms that repeats every 10.3 Å.", "Its cell was run without spin, so no moment was looked for.", "In the compound the chemical potential of Sb is at most its element's, and wherever it is lower, the vacancy costs less by as much.", "The values leave out spin–orbit coupling."], "structure": {"cell": {"a": 8.583, "c": 5.76}, "sites": [["Hf", "4d", "1/3", "2/3", 0], ["Hf", "6g", 0.2682, 0, 0.25], ["Ga", "2b", 0, 0, 0], ["Sb", "6g", 0.6098, 0, 0.25]], "relaxed_in": "r²SCAN", "starting_structure": "a calculated one from the Materials Cloud three-dimensional crystals database, as copied in the data set Massive Atomic Diversity"}, "values": {"formation_energy_with_its_atom_put_in_its_element_eV": 1.38, "the_same_with_no_atom_moved_eV": 3.48, "element_as": "rhombohedral Sb (space group R-3m)", "change_of_net_moment_muB": null}, "ground_state": {"method": "r²SCAN", "program": "dft", "energy_above_hull_meV_per_atom": 0, "magnetic_order": "none"}, "notes_on_the_results": {"notes": ["Relaxing moves the nearest atoms: 9 Hf by 0.01 to 0.16 Å inwards; 2 Sb by 0.02 Å inwards on average. One Ga atom moves into the empty site and leaves its own, so the defect is an antisite beside a vacancy of Ga. The distances that shorten by 0.4 Å or more, to under 3.6 Å, are 1 Ga–Hf from 6.44 to 2.86 Å, 2 Ga–Hf from 5.73 to 2.97 Å, 3 Ga–Hf from 4.94 to 3.01 Å, 1 Ga–Sb from 5.43 to 3.39 Å and 1 Ga–Sb from 6.79 to 3.48 Å.", "A learned potential (PET-OMat) gave DFT its first guess, and found no other low minimum by pushing the atoms around this vacancy. The potential also relaxed nearby atoms of other elements into the empty site. Only its lowest result was a further starting structure for DFT, with one Ga moved in from 3.6 Å away. That led to the lowest form. A form with the site still empty could persist behind a barrier, which wasn't calculated. Such a search can miss a still lower form. Also relaxed: the same site from its first guess, 1.87 eV higher (its largest move is Hf's 0.27 Å).", "The remaining notes are on the crystal's structure and ground state.", "Spin–orbit coupling takes the ground state's density of states at the Fermi level from 0.35 to 0.28 per eV per atom."]}, "run_times": {"this_property": ["The learned potential PET-OMat, relaxations of a supercell with a vacancy (53 atoms, 1 defect position): 31 s on 16 vCPUs (AMD EPYC).", "r²SCAN relaxation in a fixed cell (53 atoms, 3×3×3 k-mesh, 5 steps): 74 s on 16 vCPUs (AMD EPYC).", "r²SCAN single point, 3 runs: from 23 s (18 atoms, 384 k-points) to 4.1 min (53 atoms, 128 k-points) on 16 vCPUs (AMD EPYC), summing to 5.7 min.", "r²SCAN single point (18 atoms, 81 k-points): 22 s on 4 vCPUs (AMD EPYC).", "r²SCAN relaxation in a fixed cell, 2 runs (3×3×3 k-mesh, 4 steps): 5.5 min (53 atoms) and 6.5 min (54 atoms) on 16 vCPUs (Intel Xeon).", "r²SCAN single point (53 atoms, 128 k-points): 16 min on 16 vCPUs (Intel Xeon).", "Together these used 9.6 vCPU-hours.", "Its runs, timed or not, include those on the perfect crystal, but not any shared ones behind its element's energy.", "Besides those, the learned potential PET-OMat, relaxations with an atom of another element moved into the empty site: 8 min on 16 vCPUs (AMD EPYC), for 64 vacancies at once."]}}